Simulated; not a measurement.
{"formula": "Zn2SiS4", "space_group": "I-42m", "property": "Seebeck coefficient against doping and temperature", "of": {"carriers": "holes"}, "method": {"name": "Boltzmann equation at a constant relaxation time, on r²SCAN's bands with spin–orbit coupling", "program": "The DFT code and BoltzTraP2 26.3.1", "known_error": "In our only tests with gaps over 1 eV in r²SCAN, on three oxides and TiCoSb, whose gaps reach 2.2 eV, it fell short of all 14 measured coefficients, typically by a third."}, "notes": ["BoltzTraP2 interpolated the bands from 172 k-points that symmetry leaves distinct, and misses further points near the edges by about 1 meV.", "Each mass is that of one parabolic band with as many holes and the same conductivity or Seebeck coefficient.", "The values without an axis are for grains of all orientations side by side.", "While one sign of carrier conducts, the coefficient depends on how the relaxation time changes with energy, and not on its length. The second set of values has scattering in proportion to the density of states, which in doped crystals missed measurements by more, nearly always falling short, and sometimes had the wrong sign.", "Doping only moves the Fermi level in the static crystal's bands, which is crude at 10²¹ per cm³. Phonon drag and polarons are left out, and whether the crystal can be so doped or so heated isn't calculated.", "The remaining notes are on the crystal's structure and ground state.", "The gap in r²SCAN is typically 20 to 30% too narrow, by our tests."], "caution": "Some of these results are doubtful; see the notes after them.", "values": {"net_doping_per_cm3": [1e+18, 1e+19, 1e+20, 1e+21], "seebeck_coefficient_microvolt_per_K": {"300 K": [548, 353, 184, 104], "600 K": [712, 514, 324, 166], "900 K": [785, 586, 390, 206]}, "seebeck_coefficient_with_scattering_by_density_of_states_microvolt_per_K": {"300 K": [464, 269, 92, -11], "600 K": [587, 389, 197, 44], "900 K": [671, 472, 277, 106]}, "seebeck_coefficient_by_axis_microvolt_per_K": {"a": {"300 K": [550, 356, 189, 110], "600 K": [719, 522, 332, 172], "900 K": [791, 593, 397, 211]}, "c": {"300 K": [546, 351, 179, 95], "600 K": [702, 504, 314, 157], "900 K": [775, 577, 381, 198]}}, "conductivity_over_relaxation_time_1e18_per_ohm_m_s": {"300 K": [0.029, 0.29, 2.6, 18], "600 K": [0.018, 0.18, 1.8, 14], "900 K": [0.013, 0.13, 1.3, 11]}, "conductivity_over_relaxation_time_by_axis_1e18_per_ohm_m_s": {"a": {"300 K": [0.024, 0.24, 2.2, 15], "600 K": [0.016, 0.16, 1.5, 12], "900 K": [0.011, 0.11, 1.1, 10]}, "c": {"300 K": [0.04, 0.4, 3.6, 22], "600 K": [0.024, 0.24, 2.3, 17], "900 K": [0.016, 0.16, 1.6, 13]}}, "fermi_level_below_the_valence_band_top_eV": {"300 K": [-0.1, -0.04, 0.04, 0.14], "600 K": [-0.28, -0.16, -0.04, 0.1], "900 K": [-0.5, -0.33, -0.14, 0.05]}, "conductivity_mass_in_electron_masses": {"300 K": [0.96, 0.97, 1.1, 1.6], "600 K": [1.5, 1.5, 1.6, 2.0], "900 K": [2.2, 2.2, 2.2, 2.5]}, "seebeck_mass_in_electron_masses": {"300 K": [1.5, 1.6, 1.8, 3.7], "600 K": [2.7, 2.7, 2.9, 3.5], "900 K": [3.2, 3.2, 3.2, 3.4]}, "highest_power_factor_over_relaxation_time_1e10_W_per_m_K2_s": {"300 K": 19, "600 K": 38, "900 K": 47}, "doping_at_that_power_factor_per_cm3": {"300 K": 1e+21, "600 K": 1e+21, "900 K": 1e+21}, "seebeck_coefficient_at_that_power_factor_microvolt_per_K": {"300 K": 104, "600 K": 166, "900 K": 206}, "gap_of_these_bands_eV": 3.43}, "structure": {"cell": {"a": 5.47, "c": 9.676}, "sites": [["Zn", "4d", 0, 0.5, 0.25], ["Si", "2a", 0, 0, 0], ["S", "8i", 0.2352, 0.2352, 0.1146]], "relaxed_in": "r²SCAN", "starting_structure": "a calculated one, made by putting other elements into a structure from the Materials Project or the Crystallography Open Database and relaxing it with the learned potential PET-OMat"}, "ground_state": {"method": "r²SCAN", "program": "dft", "energy_above_hull_meV_per_atom": 5, "magnetic_order": "none"}, "notes_on_the_results": {"notes": ["The bands have a gap of 3.43 eV, against a gap of 3.43 eV without spin–orbit coupling.", "Within 0.3 eV of their top, the valence bands have maxima at the zone-boundary point k = (0.5, 0.5, 0) (2 valleys), at a point near k = (0.56, 0, 0.01) (4 valleys, 0.12 eV lower) and at Γ (one valley, 0.28 eV lower). Here k is in the reciprocal axes of the conventional cell. Valleys with a barrier of under 15 meV between them count as one.", "The highest power factor is sought among the dopings of 10¹⁷ to 10²¹ per cm³ that give the coefficient the carriers' own sign, and leave the Fermi level within 0.5 eV of the gap. At 300, 600 and 900 K it is still rising at one of those limits."]}, "run_times": {"this_property": ["r²SCAN+SOC single point with band energies, 3 runs (7 atoms, 75 k-points): from 7 s (bands at 30 k-points) to 15 s (bands at 148 k-points) on 16 vCPUs (AMD EPYC), summing to 29 s.", "BoltzTraP2, band interpolation and Boltzmann transport (7 atoms, 16 bands, 172 irreducible k-points): 8 s on 4 vCPUs (Intel Xeon).", "BoltzTraP2, band interpolation and search for valleys (7 atoms, 16 bands, 172 irreducible k-points): 3 s on 4 vCPUs (Intel Xeon).", "Together these used 8.5 vCPU-minutes."]}}